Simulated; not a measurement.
{"material": "amorphous SiO₂/largely crystalline HfO₂ with an oxide layer of 50% C and 50% Sr", "family": "dipole layers between amorphous silica and largely crystalline hafnia", "design": {"dopant": "C", "codopant": "Sr", "share": 50}, "added_cations_1e14_per_cm2": {"C": 3.63, "Sr": 3.63}, "method": "Learned potentials made this structure. NEP89 quenched the two films, and PET-MAD relaxed them, and then, with every mass set to 25 u, melted the middle of the stack at 5000 K, held it at 3200 K for 4.5 ps, cooled it to 1400 K in 9 ps and then to 100 K, and relaxed it. r²SCAN at 500 eV (PAW, Γ point, dipole correction) then relaxed it for up to 12 steps, towards 0.12 eV/Å. Atoms tagged 0 stayed where the potentials put them, and those tagged 2 moved as one body. The undoped stacks' and crystalline oxides' values were calculated beforehand in the DFT code, with the same PAW files. A threshold shift is the vacuum step of a blank, which is the same stack with a layer of HfO₂, less this stack's. In trials with C alone, no chain of bonds joined the silica to the hafnia in 12 of 16 cells. The shift of such a cell is that of two separate faces with the oxide between them, and not of a bonded gate stack. About half of the carbon was free CO₂.", "check_against_measurements": "This method missed its check: for six elements, differences between mean shifts were 0.32 V off, where 0.25 was allowed and predicting no change gives 0.44. That supports a large change's direction, and not its size. The other quantities are unchecked. No measured shift was compared for C. Measured with Sr alone, in other stacks: the most negative of five caps of unknown dose (Kirsch et al., Applied Physics Letters, 2008), whose shifts were 0.25 to 0.6 V in size (Sivasubramani et al., VLSI Symposium 2007).", "limits": "There is no silicon channel, gate metal or fixed charge, and the layer was put at the interface by hand. The potentials have no explicit long-range electrostatics. PET-MAD's energies favour large dipoles more than r²SCAN's do, so it probably exaggerates differences between layers. The slab's free faces can set its gap. The melt's height is fixed by an assumed volume for each oxide, which the added thickness mostly repeats.", "note": "This is one small glass. Its step scatters from glass to glass by 0.6 to 1.2 V, depending on the layer, so only the mean of many is a prediction. A state's shares are as the DFT code divides it among the atoms, and another division would give other shares.", "zero_of_the_shifts": "The blank only adds HfO₂ to HfO₂, which should shift nothing, yet its vacuum step lies 0.26 ± 0.05 V from that of the stack with no layer, for an unknown cause. So the zero of these shifts is unsure by about that much, and those from the blank were mostly more negative than the measured ones.", "threshold_shift_of_all_cells_V": {"mean": -0.908, "standard_error": 0.102, "cells": 125, "mean_from_the_stack_with_no_layer": -0.639}, "r2SCAN": {"vacuum_step_hafnia_less_silica_eV": -2.343, "slab_gap_eV": 3.042, "highest_filled_state_shares": {"O": 0.94, "Si": 0.04, "Hf": 0.0, "C": 0.0, "Sr": 0.02}, "lowest_empty_state_shares": {"O": 0.4, "Si": 0.0, "Hf": 0.59, "C": 0.0, "Sr": 0.0}, "threshold_shift_V": 0.34, "largest_force_left_eV_per_angstrom": 1.308, "dopants": {"C": {"effective_coordination_number": 2.85, "oxygen_bond_angstrom": 1.275, "share_of_its_oxygens_on_Si": 0.08, "share_of_its_oxygens_on_Hf": 0.58}, "Sr": {"effective_coordination_number": 5.32, "oxygen_bond_angstrom": 2.552, "share_of_its_oxygens_on_Si": 0.45, "share_of_its_oxygens_on_Hf": 0.4}}, "Si_O_Si_bridges": 45, "oxygens_on_one_Si": 6, "O_O_bonds": 0}, "structure_from_the_learned_potentials": {"cell_angstrom": [10.5, 10.5, 30.0], "elements": "O O Si O Si Si Si O O O O Si O O O O O O O Si O Si O Si O Si Si O O Si O Si O O O O O Si O O Si O Si Si O O Si O O O O Si Si O O O Si O Si O O O O O O O O Si O Si Si O Hf O O Hf O Hf O O Hf O Hf O O O O O Hf Hf O O Hf O O O O Hf O O Hf O O O O O O O Hf Hf O O O O Hf O Hf O Hf Hf O O Hf Hf Hf O O Hf O O Hf O Hf O O O O Hf O Hf O O O O C Sr Sr O O Sr O C O O Sr O C O O C O O O O", "tags": "01110001101101101001010101101101101111000100010111111011000110001001110122111111122221211221121121211211112212212122222112221121222221112211212111111111111111111111", "positions_angstrom": [[1.367, 3.552, 9.063], [0.668, 5.06, 10.794], [6.779, 5.022, 9.582], [3.948, 5.557, 12.492], [2.68, 0.043, 7.268], [1.785, 3.06, 7.566], [7.221, 2.867, 5.952], [4.405, 9.897, 12.995], [0.808, 9.786, 11.983], [1.906, 1.447, 7.5], [2.62, 3.279, 11.324], [4.16, 8.467, 12.342], [5.672, 4.278, 8.655], [3.659, 0.158, 15.856], [5.512, 7.566, 12.554], [3.459, 10.0, 8.614], [2.102, 1.316, 12.862], [0.466, 3.497, 6.641], [2.461, 7.602, 8.593], [2.829, 6.153, 13.554], [6.526, 1.433, 5.55], [0.707, 0.781, 16.053], [8.234, 2.994, 7.304], [7.692, 10.252, 10.526], [9.153, 5.465, 6.574], [5.466, 6.005, 12.125], [9.28, 1.972, 11.89], [6.089, 9.77, 6.784], [8.37, 1.22, 10.791], [5.523, 0.532, 12.586], [8.081, 5.749, 8.892], [10.457, 8.968, 10.883], [0.032, 2.586, 11.112], [5.876, 3.805, 6.164], [9.876, 1.085, 13.112], [8.861, 9.225, 10.996], [5.849, 5.964, 10.539], [1.219, 3.572, 10.633], [10.291, 7.312, 7.887], [7.688, 7.738, 7.362], [4.943, 3.433, 7.475], [0.996, 10.314, 14.7], [8.811, 6.591, 7.695], [9.366, 3.856, 6.421], [3.839, 0.305, 6.12], [3.755, 8.438, 10.762], [5.399, 0.698, 6.516], [3.554, 3.27, 13.868], [9.164, 5.606, 12.392], [6.622, 5.107, 12.877], [2.959, 7.811, 13.253], [0.188, 6.009, 11.967], [7.966, 4.546, 12.151], [5.242, 8.067, 8.574], [7.588, 4.092, 10.644], [1.259, 5.846, 13.168], [3.756, 8.474, 9.146], [8.5, 3.417, 5.032], [6.584, 8.789, 7.952], [4.61, 1.729, 11.96], [0.185, 7.448, 11.295], [1.533, 9.385, 6.971], [3.312, 3.668, 7.265], [7.314, 9.8, 9.0], [6.324, 10.258, 11.359], [0.505, 9.265, 9.364], [5.182, 1.82, 7.707], [0.863, 0.386, 13.159], [8.461, 3.118, 12.778], [3.267, 2.439, 12.58], [1.046, 8.33, 8.15], [1.206, 10.348, 17.304], [8.391, 9.62, 23.434], [4.893, 0.556, 24.961], [0.28, 6.875, 18.988], [1.178, 10.485, 19.326], [10.014, 1.338, 19.24], [4.86, 5.378, 19.537], [8.399, 9.322, 21.315], [4.926, 9.336, 21.25], [10.118, 2.736, 20.752], [10.138, 5.488, 23.152], [1.386, 4.369, 23.438], [3.141, 0.232, 23.149], [3.139, 5.48, 23.143], [3.078, 9.547, 19.414], [10.141, 0.238, 23.141], [4.902, 4.099, 21.258], [1.507, 5.365, 19.779], [6.641, 6.956, 24.534], [1.389, 0.554, 24.962], [10.032, 9.293, 19.347], [5.04, 10.459, 19.428], [1.386, 2.996, 24.912], [1.586, 1.601, 20.544], [4.075, 1.114, 17.858], [4.886, 2.998, 24.916], [8.262, 5.275, 19.53], [3.138, 2.954, 22.956], [6.693, 9.184, 19.362], [6.612, 2.655, 20.797], [8.388, 5.808, 24.968], [1.322, 9.355, 21.247], [1.377, 4.053, 21.34], [8.39, 1.593, 21.114], [10.173, 4.301, 19.373], [10.139, 8.211, 22.955], [6.64, 8.209, 22.951], [6.646, 7.881, 20.864], [10.14, 6.958, 24.54], [4.89, 5.807, 24.957], [1.393, 6.79, 21.186], [10.141, 2.962, 22.954], [8.386, 4.085, 21.246], [3.141, 6.953, 24.531], [3.14, 8.206, 22.947], [10.141, 1.704, 24.536], [6.642, 0.237, 23.144], [6.641, 1.702, 24.539], [3.159, 2.781, 20.899], [6.683, 1.236, 19.3], [8.391, 0.555, 24.962], [1.39, 9.62, 23.433], [3.14, 1.703, 24.54], [10.189, 8.005, 20.882], [3.069, 4.041, 19.325], [8.389, 8.25, 24.907], [3.15, 8.04, 20.815], [4.889, 8.248, 24.905], [8.392, 2.996, 24.909], [4.889, 4.365, 23.437], [6.641, 5.484, 23.146], [8.39, 4.372, 23.439], [4.876, 5.212, 17.45], [6.656, 4.032, 19.323], [4.876, 6.828, 21.046], [1.392, 8.248, 24.906], [4.891, 9.619, 23.433], [4.71, 1.554, 20.747], [8.377, 0.124, 19.642], [1.392, 5.807, 24.963], [8.697, 9.189, 15.662], [6.635, 2.958, 22.958], [3.127, 6.59, 19.285], [5.86, 4.793, 16.65], [7.592, 2.385, 15.047], [6.914, 7.944, 17.072], [8.517, 6.78, 20.852], [6.477, 0.953, 13.768], [3.181, 3.538, 16.067], [5.804, 3.587, 16.25], [4.197, 0.168, 16.959], [8.116, 10.249, 17.507], [9.484, 0.764, 16.103], [2.394, 8.383, 15.774], [4.955, 9.655, 17.385], [8.777, 10.162, 16.409], [3.013, 6.011, 15.122], [6.766, 5.594, 16.32], [10.183, 6.899, 17.779], [0.306, 7.258, 16.794], [8.956, 6.491, 17.822], [1.134, 2.272, 16.027], [6.587, 6.537, 19.231]]}, "structure_after_r2SCAN": {"cell_angstrom": [10.5, 10.5, 30.0], "elements": "O O Si O Si Si Si O O O O Si O O O O O O O Si O Si O Si O Si Si O O Si O Si O O O O O Si O O Si O Si Si O O Si O O O O Si Si O O O Si O Si O O O O O O O O Si O Si Si O Hf O O Hf O Hf O O Hf O Hf O O O O O Hf Hf O O Hf O O O O Hf O O Hf O O O O O O O Hf Hf O O O O Hf O Hf O Hf Hf O O Hf Hf Hf O O Hf O O Hf O Hf O O O O Hf O Hf O O O O C Sr Sr O O Sr O C O O Sr O C O O C O O O O", "tags": "01110001101101101001010101101101101111000100010111111011000110001001110122111111122221211221121121211211112212212122222112221121222221112211212111111111111111111111", "positions_angstrom": [[1.367, 3.552, 9.063], [0.819, 5.006, 10.894], [6.795, 5.003, 9.575], [3.979, 5.475, 12.449], [2.68, 0.043, 7.268], [1.785, 3.06, 7.566], [7.221, 2.867, 5.952], [4.432, 9.81, 13.023], [0.788, 9.736, 11.941], [1.906, 1.447, 7.5], [2.656, 3.051, 11.243], [4.17, 8.397, 12.344], [5.672, 4.278, 8.655], [3.579, 0.098, 15.731], [5.529, 7.503, 12.577], [3.459, 10.0, 8.614], [2.126, 1.185, 12.934], [0.466, 3.497, 6.641], [2.461, 7.602, 8.593], [2.886, 6.02, 13.574], [6.526, 1.433, 5.55], [0.549, 0.481, 16.019], [8.234, 2.994, 7.304], [7.69, 10.215, 10.53], [9.153, 5.465, 6.574], [5.492, 5.953, 12.112], [9.295, 1.929, 11.877], [6.089, 9.77, 6.784], [8.396, 1.169, 10.785], [5.566, 0.441, 12.662], [8.081, 5.749, 8.892], [10.441, 8.899, 10.861], [0.041, 2.559, 11.112], [5.876, 3.805, 6.164], [9.886, 1.051, 13.117], [8.849, 9.162, 10.983], [5.887, 5.952, 10.537], [1.261, 3.501, 10.631], [10.291, 7.312, 7.887], [7.688, 7.738, 7.362], [4.943, 3.433, 7.475], [0.914, 10.105, 14.639], [8.811, 6.591, 7.695], [9.366, 3.856, 6.421], [3.839, 0.305, 6.12], [3.764, 8.404, 10.765], [5.399, 0.698, 6.516], [3.29, 3.351, 13.817], [9.213, 5.52, 12.402], [6.658, 5.08, 12.884], [2.996, 7.697, 13.253], [0.241, 5.961, 12.015], [7.989, 4.498, 12.146], [5.242, 8.067, 8.574], [7.606, 4.068, 10.635], [1.272, 5.828, 13.257], [3.756, 8.474, 9.146], [8.5, 3.417, 5.032], [6.584, 8.789, 7.952], [4.656, 1.698, 12.161], [0.175, 7.379, 11.288], [1.533, 9.385, 6.971], [3.312, 3.668, 7.265], [7.314, 9.8, 9.0], [6.33, 10.232, 11.371], [0.505, 9.265, 9.364], [5.182, 1.82, 7.707], [0.845, 0.291, 13.142], [8.452, 3.055, 12.762], [3.232, 2.354, 12.605], [1.046, 8.33, 8.15], [1.135, 10.015, 17.198], [8.271, 9.072, 23.246], [4.773, 0.008, 24.773], [0.245, 6.427, 18.761], [1.082, 9.991, 19.218], [9.891, 0.843, 19.08], [4.738, 4.868, 19.414], [8.262, 8.771, 21.128], [4.806, 8.81, 21.071], [9.967, 2.258, 20.556], [10.018, 4.94, 22.965], [1.266, 3.821, 23.25], [3.021, -0.316, 22.962], [3.019, 4.932, 22.955], [2.962, 9.02, 19.219], [10.021, -0.311, 22.954], [4.749, 3.576, 21.108], [1.379, 4.85, 19.55], [6.52, 6.408, 24.347], [1.268, 0.006, 24.775], [9.955, 8.794, 19.214], [4.92, 9.955, 19.267], [1.266, 2.448, 24.724], [1.464, 1.076, 20.419], [3.939, 0.774, 17.844], [4.765, 2.45, 24.728], [8.091, 4.757, 19.162], [3.018, 2.406, 22.768], [6.546, 8.651, 19.15], [6.499, 2.115, 20.639], [8.267, 5.26, 24.781], [1.23, 8.804, 21.091], [1.252, 3.537, 21.134], [8.282, 1.056, 20.962], [10.042, 3.818, 19.144], [10.019, 7.663, 22.768], [6.519, 7.661, 22.764], [6.553, 7.359, 20.662], [10.02, 6.41, 24.352], [4.77, 5.258, 24.77], [1.279, 6.24, 20.994], [10.021, 2.413, 22.767], [8.265, 3.566, 21.003], [3.02, 6.405, 24.343], [3.02, 7.658, 22.759], [10.021, 1.156, 24.348], [6.521, -0.311, 22.956], [6.52, 1.154, 24.352], [3.039, 2.266, 20.704], [6.582, 0.706, 19.146], [8.271, 0.007, 24.774], [1.27, 9.072, 23.246], [3.02, 1.155, 24.352], [10.081, 7.447, 20.694], [2.96, 3.534, 19.115], [8.269, 7.702, 24.72], [3.04, 7.51, 20.626], [4.769, 7.7, 24.717], [8.272, 2.448, 24.722], [4.769, 3.817, 23.249], [6.52, 4.936, 22.958], [8.27, 3.824, 23.252], [4.981, 4.698, 17.304], [6.474, 3.499, 19.218], [4.768, 6.304, 20.902], [1.272, 7.7, 24.718], [4.771, 9.071, 23.246], [4.594, 1.034, 20.592], [8.272, -0.406, 19.467], [1.272, 5.259, 24.776], [8.486, 8.854, 15.379], [6.515, 2.41, 22.771], [3.036, 6.076, 19.105], [6.021, 4.038, 16.776], [7.85, 2.158, 15.026], [6.799, 7.425, 16.816], [8.431, 6.236, 20.552], [6.57, 0.778, 13.823], [3.142, 3.142, 16.048], [5.786, 2.955, 16.198], [4.1, -0.048, 16.832], [8.083, 9.605, 17.367], [9.349, 0.341, 16.05], [2.346, 8.207, 15.698], [4.814, 9.37, 17.159], [8.641, 9.697, 16.233], [3.14, 5.915, 15.14], [7.226, 4.53, 16.845], [10.096, 6.623, 17.606], [0.186, 7.103, 16.661], [8.865, 6.237, 17.658], [0.927, 1.988, 16.029], [6.439, 6.04, 19.06]]}, "run_times": ["melt and quench of 2 cells with the learned potential PET-MAD, 64 runs (164 atoms): 3,120 to 6,365 s each on 4 vCPUs (AMD EPYC, Intel Xeon).", "r²SCAN relaxation, 126 runs (164 atoms): 110 to 1,113 s each on 16 vCPUs (AMD EPYC, Intel Xeon).", "HSE06 single point, 4 runs (164 atoms): 417 to 576 s each on 16 vCPUs (AMD EPYC)."]}